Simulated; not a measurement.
{"material": "amorphous Y₀.₈Si₀.₂O₁.₁₆N₀.₂₉ on 4H-SiC", "family": "amorphous insulators on GaN and silicon carbide", "design": {"channel": "4H-SiC", "host": "Y", "guest": "Si", "share": 0.2, "nitrogen": 0.2}, "what": "one periodic stack of amorphous Y₀.₈Si₀.₂O₁.₁₆N₀.₂₉ and 4H-SiC(0001), with two interfaces", "formula": "Y32C120H24N14O55Si128", "method": "Quenched from the melt with the learned potential PET-MAD, and partly relaxed in r²SCAN with the channel's inner planes held. The barriers use this stack's line-up, HSE06 edges for the channel, and dielectric-dependent PBE0 edges for the vibrating glass. The channel is two mirrored halves, whose backs are capped with hydrogen and face each other across a gap.", "check_against_measurements": {"summary": "Barriers for holes were compared with 18 photoemission values from three groups, mostly of simple oxides on GaN. A change of insulator within one group's values was 0.63 eV off, against 1.03 eV for predicting no change, but among the metal oxides alone it was hardly better than predicting no change. Barriers for electrons failed the same check (1.6 eV off, no better than no change), and oxynitrides, the interface's own dipole and the other properties are unchecked.", "properties": {"barrier for holes": {"bar": "missed, with an error in a change of 0.63 eV, where 0.5 was allowed and predicting no change gives 1.03", "least_change_taken_as_resolved": "0.65 eV"}}, "failed": {"barrier for electrons": "an error in a change of 1.63 eV, against a bar of 0.50 and 1.60 for predicting no change"}}, "known_limit": "Against 12 measured cases on GaN and SiC, ten of this method's conduction edges were within about 0.8 eV, as often high as low. MgO's was about 3 eV too low, and that of an oxide of Al and Ti 1.5 eV too high. So a change in the barrier for electrons between insulators was no better than predicting none.", "caveats": ["By our own rule, a cell is partly crystallised if its cations' strongest Bragg peak is over half a perfect crystal's. Glassy ones have 0.15 to 0.4 of it, and some lie between.", "The hybrid's gaps of these glasses can miss those of real films by about 2 eV either way. Silica's is 9.9 eV against a measured 8.9 (Afanas'ev and Stesmans, 2000), and MgO's barriers on GaN are 2.3 eV for holes and 0.1 for electrons, against a measured 1.2 and 2.8 (Supardan and colleagues, 2019)."], "quench_ps": 13.8, "partly_crystallised": false, "strongest_bragg_peak_of_the_cations": 0.28, "barriers_ev": {"electrons": 0.382, "holes": 1.043}, "r2scan_gap_at_one_k_point_ev": 2.443, "largest_force_left_ev_angstrom": 0.399, "structure_from_learned_potential": {"lattice_angstrom": [[9.228, 5.328, 0.0], [-9.228, 5.328, 0.0], [0.0, 0.0, 45.696]], "sites_fractional": [["Si", 0.994, 0.5033, 0.599], ["Si", 0.1666, 0.8385, 0.6012], ["Si", 0.997, 1.0, 0.5991], ["Si", 0.1656, 0.3277, 0.6001], ["Si", 0.3261, 0.6594, 0.6007], ["Si", 0.3422, 0.1718, 0.6006], ["Si", 0.5006, 0.5013, 0.5989], ["Si", 0.6675, 0.8348, 0.5993], ["Si", 0.4951, 0.9934, 0.5995], ["Si", 0.6673, 0.3372, 0.5965], ["Si", 0.8323, 0.6684, 0.5994], ["Si", 0.8328, 0.1734, 0.603], ["C", 0.165, 0.6697, 0.5868], ["C", 0.3334, 0.0014, 0.5863], ["C", 0.1683, 0.1634, 0.5868], ["C", 0.3314, 0.4973, 0.5864], ["C", 0.4966, 0.8277, 0.5867], ["C", 0.5005, 0.3363, 0.5844], ["C", 0.6659, 0.6682, 0.5855], ["C", 0.8328, 0.0052, 0.5865], ["C", 0.6637, 0.1654, 0.5867], ["C", 0.8318, 0.5033, 0.5845], ["C", 0.9998, 0.835, 0.586], ["C", 0.0003, 0.3362, 0.5869], ["Si", 0.1665, 0.6675, 0.545], ["Si", 0.3331, 0.0003, 0.5449], ["Si", 0.1669, 0.1657, 0.5449], ["Si", 0.3328, 0.4996, 0.5448], ["Si", 0.4992, 0.8319, 0.5449], ["Si", 0.4996, 0.3335, 0.5439], ["Si", 0.6664, 0.6669, 0.5444], ["Si", 0.8334, 0.0014, 0.545], ["Si", 0.6663, 0.166, 0.5449], ["Si", 0.8333, 0.5009, 0.5438], ["Si", 0.0003, 0.8338, 0.5447], ["Si", 0.9999, 0.3335, 0.5453], ["C", 0.1667, 0.5, 0.5309], ["C", 0.3333, 0.8333, 0.5309], ["C", 0.1667, 1.0, 0.5309], ["C", 0.3333, 0.3333, 0.5309], ["C", 0.5, 0.6667, 0.5309], ["C", 0.5, 0.1667, 0.5309], ["C", 0.6667, 0.5, 0.5309], ["C", 0.8333, 0.8333, 0.5309], ["C", 0.6667, 1.0, 0.5309], ["C", 0.8333, 0.3333, 0.5309], ["C", 0.0, 0.6667, 0.5309], ["C", 0.0, 0.1667, 0.5309], ["Si", 0.1667, 0.5, 0.4895], ["Si", 0.3333, 0.8333, 0.4895], ["Si", 0.1667, 1.0, 0.4895], ["Si", 0.3333, 0.3333, 0.4895], ["Si", 0.5, 0.6667, 0.4895], ["Si", 0.5, 0.1667, 0.4895], ["Si", 0.6667, 0.5, 0.4895], ["Si", 0.8333, 0.8333, 0.4895], ["Si", 0.6667, 1.0, 0.4895], ["Si", 0.8333, 0.3333, 0.4895], ["Si", 0.0, 0.6667, 0.4895], ["Si", 0.0, 0.1667, 0.4895], ["C", 0.1667, 0.6667, 0.4757], ["C", 0.3333, 0.0, 0.4757], ["C", 0.1667, 0.1667, 0.4757], ["C", 0.3333, 0.5, 0.4757], ["C", 0.5, 0.8333, 0.4757], ["C", 0.5, 0.3333, 0.4757], ["C", 0.6667, 0.6667, 0.4757], ["C", 0.8333, 0.0, 0.4757], ["C", 0.6667, 0.1667, 0.4757], ["C", 0.8333, 0.5, 0.4757], ["C", 0.0, 0.8333, 0.4757], ["C", 0.0, 0.3333, 0.4757], ["Si", 0.1667, 0.6667, 0.4344], ["Si", 0.3333, 0.0, 0.4344], ["Si", 0.1667, 0.1667, 0.4344], ["Si", 0.3333, 0.5, 0.4344], ["Si", 0.5, 0.8333, 0.4344], ["Si", 0.5, 0.3333, 0.4344], ["Si", 0.6667, 0.6667, 0.4344], ["Si", 0.8333, 0.0, 0.4344], ["Si", 0.6667, 0.1667, 0.4344], ["Si", 0.8333, 0.5, 0.4344], ["Si", 0.0, 0.8333, 0.4344], ["Si", 0.0, 0.3333, 0.4344], ["C", 1.0, 0.5, 0.4207], ["C", 0.1667, 0.8333, 0.4207], ["C", 0.0, 0.0, 0.4207], ["C", 0.1667, 0.3333, 0.4207], ["C", 0.3333, 0.6667, 0.4207], ["C", 0.3333, 0.1667, 0.4207], ["C", 0.5, 0.5, 0.4207], ["C", 0.6667, 0.8333, 0.4207], ["C", 0.5, 1.0, 0.4207], ["C", 0.6667, 0.3333, 0.4207], ["C", 0.8333, 0.6667, 0.4207], ["C", 0.8333, 0.1667, 0.4207], ["Si", 1.0, 0.5, 0.3793], ["Si", 0.1667, 0.8333, 0.3793], ["Si", 0.0, 0.0, 0.3793], ["Si", 0.1667, 0.3333, 0.3793], ["Si", 0.3333, 0.6667, 0.3793], ["Si", 0.3333, 0.1667, 0.3793], ["Si", 0.5, 0.5, 0.3793], ["Si", 0.6667, 0.8333, 0.3793], ["Si", 0.5, 1.0, 0.3793], ["Si", 0.6667, 0.3333, 0.3793], ["Si", 0.8333, 0.6667, 0.3793], ["Si", 0.8333, 0.1667, 0.3793], ["C", 0.1667, 0.6667, 0.3655], ["C", 0.3333, 0.0, 0.3655], ["C", 0.1667, 0.1667, 0.3655], ["C", 0.3333, 0.5, 0.3655], ["C", 0.5, 0.8333, 0.3655], ["C", 0.5, 0.3333, 0.3655], ["C", 0.6667, 0.6667, 0.3655], ["C", 0.8333, 0.0, 0.3655], ["C", 0.6667, 0.1667, 0.3655], ["C", 0.8333, 0.5, 0.3655], ["C", 0.0, 0.8333, 0.3655], ["C", 0.0, 0.3333, 0.3655], ["H", 0.1667, 0.6667, 0.3421], ["H", 0.3333, 0.0, 0.3421], ["H", 0.1667, 0.1667, 0.3421], ["H", 0.3333, 0.5, 0.3421], ["H", 0.5, 0.8333, 0.3421], ["H", 0.5, 0.3333, 0.3421], ["H", 0.6667, 0.6667, 0.3421], ["H", 0.8333, 0.0, 0.3421], ["H", 0.6667, 0.1667, 0.3421], ["H", 0.8333, 0.5, 0.3421], ["H", 0.0, 0.8333, 0.3421], ["H", 0.0, 0.3333, 0.3421], ["Si", 0.9961, 0.5049, 0.9979], ["Si", 0.1695, 0.8423, 0.9972], ["Si", 0.0009, 0.0066, 0.0014], ["Si", 0.1669, 0.3386, 0.0024], ["Si", 0.3334, 0.6705, 0.0004], ["Si", 0.3336, 0.1717, 0.0006], ["Si", 0.5019, 0.5053, 0.998], ["Si", 0.6694, 0.8388, 0.9959], ["Si", 0.5057, 0.0067, 0.9997], ["Si", 0.669, 0.3372, 1.0], ["Si", 0.839, 0.6786, 0.0019], ["Si", 0.8394, 0.1756, 0.0007], ["C", 0.165, 0.6716, 0.0116], ["C", 0.3365, 0.0054, 0.0127], ["C", 0.1683, 0.1719, 0.015], ["C", 0.3361, 0.5049, 0.0144], ["C", 0.5017, 0.8373, 0.0125], ["C", 0.5017, 0.3375, 0.0126], ["C", 0.6675, 0.6713, 0.0128], ["C", 0.8334, 0.0043, 0.0136], ["C", 0.6697, 0.1723, 0.0141], ["C", 0.8337, 0.5058, 0.0134], ["C", 0.0057, 0.8416, 0.0148], ["C", 0.0028, 0.3435, 0.0142], ["Si", 0.1658, 0.6674, 0.0542], ["Si", 0.3335, 0.0004, 0.0546], ["Si", 0.1668, 0.1672, 0.0558], ["Si", 0.3343, 0.5011, 0.0553], ["Si", 0.5008, 0.834, 0.0543], ["Si", 0.5004, 0.3342, 0.0547], ["Si", 0.6663, 0.6678, 0.0544], ["Si", 0.8326, 0.9999, 0.0547], ["Si", 0.6669, 0.1673, 0.0552], ["Si", 0.8336, 0.5007, 0.055], ["Si", 0.0014, 0.8349, 0.0554], ["Si", 0.0005, 0.3357, 0.0553], ["C", 0.1667, 0.5, 0.0688], ["C", 0.3333, 0.8333, 0.0688], ["C", 0.1667, 1.0, 0.0688], ["C", 0.3333, 0.3333, 0.0688], ["C", 0.5, 0.6667, 0.0688], ["C", 0.5, 0.1667, 0.0688], ["C", 0.6667, 0.5, 0.0688], ["C", 0.8333, 0.8333, 0.0688], ["C", 0.6667, 1.0, 0.0688], ["C", 0.8333, 0.3333, 0.0688], ["C", 0.0, 0.6667, 0.0688], ["C", 0.0, 0.1667, 0.0688], ["Si", 0.1667, 0.5, 0.1102], ["Si", 0.3333, 0.8333, 0.1102], ["Si", 0.1667, 1.0, 0.1102], ["Si", 0.3333, 0.3333, 0.1102], ["Si", 0.5, 0.6667, 0.1102], ["Si", 0.5, 0.1667, 0.1102], ["Si", 0.6667, 0.5, 0.1102], ["Si", 0.8333, 0.8333, 0.1102], ["Si", 0.6667, 1.0, 0.1102], ["Si", 0.8333, 0.3333, 0.1102], ["Si", 0.0, 0.6667, 0.1102], ["Si", 0.0, 0.1667, 0.1102], ["C", 0.1667, 0.6667, 0.124], ["C", 0.3333, 0.0, 0.124], ["C", 0.1667, 0.1667, 0.124], ["C", 0.3333, 0.5, 0.124], ["C", 0.5, 0.8333, 0.124], ["C", 0.5, 0.3333, 0.124], ["C", 0.6667, 0.6667, 0.124], ["C", 0.8333, 0.0, 0.124], ["C", 0.6667, 0.1667, 0.124], ["C", 0.8333, 0.5, 0.124], ["C", 0.0, 0.8333, 0.124], ["C", 0.0, 0.3333, 0.124], ["Si", 0.1667, 0.6667, 0.1653], ["Si", 0.3333, 0.0, 0.1653], ["Si", 0.1667, 0.1667, 0.1653], ["Si", 0.3333, 0.5, 0.1653], ["Si", 0.5, 0.8333, 0.1653], ["Si", 0.5, 0.3333, 0.1653], ["Si", 0.6667, 0.6667, 0.1653], ["Si", 0.8333, 0.0, 0.1653], ["Si", 0.6667, 0.1667, 0.1653], ["Si", 0.8333, 0.5, 0.1653], ["Si", 0.0, 0.8333, 0.1653], ["Si", 0.0, 0.3333, 0.1653], ["C", 1.0, 0.5, 0.179], ["C", 0.1667, 0.8333, 0.179], ["C", 0.0, 0.0, 0.179], ["C", 0.1667, 0.3333, 0.179], ["C", 0.3333, 0.6667, 0.179], ["C", 0.3333, 0.1667, 0.179], ["C", 0.5, 0.5, 0.179], ["C", 0.6667, 0.8333, 0.179], ["C", 0.5, 1.0, 0.179], ["C", 0.6667, 0.3333, 0.179], ["C", 0.8333, 0.6667, 0.179], ["C", 0.8333, 0.1667, 0.179], ["Si", 1.0, 0.5, 0.2204], ["Si", 0.1667, 0.8333, 0.2204], ["Si", 0.0, 0.0, 0.2204], ["Si", 0.1667, 0.3333, 0.2204], ["Si", 0.3333, 0.6667, 0.2204], ["Si", 0.3333, 0.1667, 0.2204], ["Si", 0.5, 0.5, 0.2204], ["Si", 0.6667, 0.8333, 0.2204], ["Si", 0.5, 1.0, 0.2204], ["Si", 0.6667, 0.3333, 0.2204], ["Si", 0.8333, 0.6667, 0.2204], ["Si", 0.8333, 0.1667, 0.2204], ["C", 0.1667, 0.6667, 0.2342], ["C", 0.3333, 0.0, 0.2342], ["C", 0.1667, 0.1667, 0.2342], ["C", 0.3333, 0.5, 0.2342], ["C", 0.5, 0.8333, 0.2342], ["C", 0.5, 0.3333, 0.2342], ["C", 0.6667, 0.6667, 0.2342], ["C", 0.8333, 0.0, 0.2342], ["C", 0.6667, 0.1667, 0.2342], ["C", 0.8333, 0.5, 0.2342], ["C", 0.0, 0.8333, 0.2342], ["C", 0.0, 0.3333, 0.2342], ["H", 0.1667, 0.6667, 0.2576], ["H", 0.3333, 0.0, 0.2576], ["H", 0.1667, 0.1667, 0.2576], ["H", 0.3333, 0.5, 0.2576], ["H", 0.5, 0.8333, 0.2576], ["H", 0.5, 0.3333, 0.2576], ["H", 0.6667, 0.6667, 0.2576], ["H", 0.8333, 0.0, 0.2576], ["H", 0.6667, 0.1667, 0.2576], ["H", 0.8333, 0.5, 0.2576], ["H", 0.0, 0.8333, 0.2576], ["H", 0.0, 0.3333, 0.2576], ["Y", 0.2368, 0.1181, 0.7768], ["Y", 0.0976, 0.4389, 0.6589], ["O", 0.3683, 0.3598, 0.7688], ["Y", 0.3839, 0.7385, 0.8979], ["O", 0.1383, 0.5693, 0.8816], ["Y", 0.6163, 0.1495, 0.6622], ["O", 0.81, 0.8791, 0.853], ["O", 0.9657, 0.4983, 0.9611], ["N", 0.9509, 0.8303, 0.9143], ["Y", 0.8891, 0.0992, 0.6762], ["O", 0.2891, 0.4988, 0.9184], ["O", 0.0143, 0.3887, 0.8111], ["Y", 0.0389, 0.7128, 0.8855], ["O", 0.5431, 0.6372, 0.8938], ["O", 0.863, 0.5399, 0.7251], ["N", 0.8329, 0.682, 0.6366], ["O", 0.1804, 0.21, 0.6981], ["O", 0.7651, 0.8683, 0.7517], ["O", 0.3413, 0.9945, 0.69], ["O", 0.3832, 0.1709, 0.8153], ["O", 0.5445, 0.4446, 0.8548], ["Y", 0.4243, 0.3651, 0.7183], ["O", 0.6665, 0.3548, 0.633], ["O", 0.3192, 0.6416, 0.9644], ["Y", 0.9416, 0.8274, 0.8225], ["O", 0.8532, 0.199, 0.9661], ["Y", 0.6865, 0.0175, 0.8604], ["O", 0.7246, 0.654, 0.8033], ["O", 0.1701, 0.1886, 0.9163], ["O", 0.6508, 0.0975, 0.7551], ["Y", 0.3827, 0.5731, 0.765], ["Y", 0.3753, 0.3811, 0.8904], ["Y", 0.5713, 0.1234, 0.7994], ["N", 0.9882, 0.3187, 0.7034], ["Y", 0.3549, 0.0433, 0.8592], ["O", 0.3156, 0.1728, 0.9634], ["Y", 0.5956, 0.6803, 0.8462], ["O", 0.161, 0.3095, 0.6355], ["O", 0.2688, 0.8722, 0.895], ["Si", 0.184, 0.7641, 0.7865], ["N", 0.3013, 0.9345, 0.7755], ["Si", 0.1113, 0.2855, 0.7205], ["N", 0.8374, 0.8526, 0.6861], ["Si", 0.1654, 0.176, 0.9519], ["O", 0.3025, 0.6371, 0.6365], ["O", 0.1853, 0.3406, 0.8664], ["Si", 0.815, 0.4228, 0.9409], ["O", 0.408, 0.7736, 0.7129], ["Si", 0.5233, 0.3572, 0.6499], ["N", 0.6924, 0.3665, 0.7845], ["Y", 0.9974, 0.0121, 0.8855], ["O", 0.4543, 0.1981, 0.7384], ["Y", 0.6943, 0.3094, 0.7385], ["O", 0.107, 0.9261, 0.8567], ["N", 0.8285, 0.1886, 0.6401], ["O", 0.6043, 0.1701, 0.8498], ["O", 0.8645, 0.71, 0.9662], ["Si", 0.8249, 0.8232, 0.6502], ["Y", 0.8577, 0.0678, 0.7765], ["Y", 0.6873, 0.6756, 0.9321], ["Y", 0.7906, 0.6763, 0.7564], ["O", 0.0059, 0.7115, 0.7794], ["O", 0.1022, 0.6304, 0.6847], ["Si", 0.0087, 0.8539, 0.9492], ["Y", 0.6391, 0.8174, 0.7119], ["O", 0.508, 0.4897, 0.6352], ["Y", 0.3187, 0.802, 0.668], ["O", 0.1627, 0.7114, 0.8208], ["O", 0.8689, 0.1144, 0.8942], ["O", 0.4774, 0.7975, 0.8546], ["Y", 0.9016, 0.501, 0.8096], ["O", 0.2141, 0.6464, 0.7677], ["N", 0.5926, 0.3732, 0.6841], ["O", 0.7742, 0.5196, 0.9188], ["O", 0.8656, 0.5638, 0.8533], ["N", 0.1635, 0.8557, 0.9596], ["O", 0.5162, 0.0193, 0.9639], ["O", 0.1758, 0.8587, 0.6372], ["Y", 0.6836, 0.3705, 0.8773], ["O", 0.6888, 0.837, 0.6355], ["Y", 0.8544, 0.5576, 0.6719], ["O", 0.568, 0.593, 0.7348], ["Y", 0.0785, 0.5499, 0.7273], ["O", 0.6782, 0.3421, 0.9636], ["N", 0.0211, 0.016, 0.9634], ["Y", 0.5206, 0.4086, 0.8063], ["O", 0.2488, 0.4519, 0.726], ["O", 0.4346, 0.2036, 0.8947], ["N", 0.1775, 0.3347, 0.9643], ["O", 0.0165, 0.0074, 0.7951], ["Si", 0.3277, 0.4987, 0.9528], ["Y", 0.2025, 0.5178, 0.836], ["O", 0.9781, 0.9835, 0.6366], ["Y", 0.1954, 0.043, 0.6663], ["N", 0.6756, 0.8438, 0.959], ["Y", 0.7164, 0.0416, 0.936], ["O", 0.0626, 0.1911, 0.75], ["O", 0.6734, 0.0342, 0.6939], ["N", 0.4862, 0.5065, 0.9603], ["O", 0.545, 0.9762, 0.9036], ["N", 0.3776, 0.1953, 0.6383], ["O", 0.9729, 0.5075, 0.6346], ["Y", 0.0534, 0.3531, 0.9044], ["O", 0.7157, 0.0439, 0.8127], ["Y", 0.3719, 0.026, 0.9319], ["Y", 0.4278, 0.974, 0.7335], ["O", 0.4841, 0.9693, 0.6351], ["O", 0.8272, 0.3238, 0.9148], ["O", 0.41, 0.5607, 0.8124]]}, "structure_after_r2scan": {"lattice_angstrom": [[9.228, 5.328, 0.0], [-9.228, 5.328, 0.0], [0.0, 0.0, 45.696]], "sites_fractional": [["Si", 0.9945, 0.5028, 0.5993], ["Si", 0.1647, 0.835, 0.6005], ["Si", 0.9951, 0.9972, 0.5988], ["Si", 0.1681, 0.3277, 0.6], ["Si", 0.3235, 0.6551, 0.5996], ["Si", 0.3398, 0.17, 0.6004], ["Si", 0.4981, 0.5028, 0.5972], ["Si", 0.6662, 0.8336, 0.5989], ["Si", 0.4936, 0.9892, 0.5995], ["Si", 0.6653, 0.3372, 0.5976], ["Si", 0.831, 0.6666, 0.5995], ["Si", 0.8315, 0.1714, 0.6045], ["C", 0.1633, 0.6679, 0.5862], ["C", 0.3328, 0.9998, 0.5864], ["C", 0.1665, 0.1614, 0.5866], ["C", 0.3297, 0.4955, 0.5849], ["C", 0.4956, 0.8254, 0.5863], ["C", 0.4994, 0.3357, 0.5846], ["C", 0.6659, 0.668, 0.5851], ["C", 0.8318, 0.0043, 0.5867], ["C", 0.6624, 0.1648, 0.5879], ["C", 0.8306, 0.501, 0.585], ["C", 0.9983, 0.8327, 0.5858], ["C", 0.9999, 0.3345, 0.5878], ["Si", 0.166, 0.6671, 0.5449], ["Si", 0.3329, 0.0, 0.5449], ["Si", 0.1666, 0.1652, 0.5449], ["Si", 0.3324, 0.4993, 0.5442], ["Si", 0.499, 0.8314, 0.5448], ["Si", 0.4995, 0.3332, 0.5439], ["Si", 0.6667, 0.6671, 0.5442], ["Si", 0.8332, 0.0017, 0.5451], ["Si", 0.6663, 0.1661, 0.5454], ["Si", 0.833, 0.5006, 0.5441], ["Si", 0.9999, 0.8332, 0.5446], ["Si", 0.9998, 0.3332, 0.5456], ["C", 0.1667, 0.5, 0.5309], ["C", 0.3333, 0.8333, 0.5309], ["C", 0.1667, 1.0, 0.5309], ["C", 0.3333, 0.3333, 0.5309], ["C", 0.5, 0.6667, 0.5309], ["C", 0.5, 0.1667, 0.5309], ["C", 0.6667, 0.5, 0.5309], ["C", 0.8333, 0.8333, 0.5309], ["C", 0.6667, 1.0, 0.5309], ["C", 0.8333, 0.3333, 0.5309], ["C", 0.0, 0.6667, 0.5309], ["C", 0.0, 0.1667, 0.5309], ["Si", 0.1667, 0.5, 0.4895], ["Si", 0.3333, 0.8333, 0.4895], ["Si", 0.1667, 1.0, 0.4895], ["Si", 0.3333, 0.3333, 0.4895], ["Si", 0.5, 0.6667, 0.4895], ["Si", 0.5, 0.1667, 0.4895], ["Si", 0.6667, 0.5, 0.4895], ["Si", 0.8333, 0.8333, 0.4895], ["Si", 0.6667, 1.0, 0.4895], ["Si", 0.8333, 0.3333, 0.4895], ["Si", 0.0, 0.6667, 0.4895], ["Si", 0.0, 0.1667, 0.4895], ["C", 0.1667, 0.6667, 0.4757], ["C", 0.3333, 0.0, 0.4757], ["C", 0.1667, 0.1667, 0.4757], ["C", 0.3333, 0.5, 0.4757], ["C", 0.5, 0.8333, 0.4757], ["C", 0.5, 0.3333, 0.4757], ["C", 0.6667, 0.6667, 0.4757], ["C", 0.8333, 0.0, 0.4757], ["C", 0.6667, 0.1667, 0.4757], ["C", 0.8333, 0.5, 0.4757], ["C", 0.0, 0.8333, 0.4757], ["C", 0.0, 0.3333, 0.4757], ["Si", 0.1667, 0.6667, 0.4344], ["Si", 0.3333, 0.0, 0.4344], ["Si", 0.1667, 0.1667, 0.4344], ["Si", 0.3333, 0.5, 0.4344], ["Si", 0.5, 0.8333, 0.4344], ["Si", 0.5, 0.3333, 0.4344], ["Si", 0.6667, 0.6667, 0.4344], ["Si", 0.8333, 0.0, 0.4344], ["Si", 0.6667, 0.1667, 0.4344], ["Si", 0.8333, 0.5, 0.4344], ["Si", 0.0, 0.8333, 0.4344], ["Si", 0.0, 0.3333, 0.4344], ["C", 1.0, 0.5, 0.4207], ["C", 0.1667, 0.8333, 0.4207], ["C", 0.0, 0.0, 0.4207], ["C", 0.1667, 0.3333, 0.4207], ["C", 0.3333, 0.6667, 0.4207], ["C", 0.3333, 0.1667, 0.4207], ["C", 0.5, 0.5, 0.4207], ["C", 0.6667, 0.8333, 0.4207], ["C", 0.5, 1.0, 0.4207], ["C", 0.6667, 0.3333, 0.4207], ["C", 0.8333, 0.6667, 0.4207], ["C", 0.8333, 0.1667, 0.4207], ["Si", 1.0, 0.5, 0.3793], ["Si", 0.1667, 0.8333, 0.3793], ["Si", 0.0, 0.0, 0.3793], ["Si", 0.1667, 0.3333, 0.3793], ["Si", 0.3333, 0.6667, 0.3793], ["Si", 0.3333, 0.1667, 0.3793], ["Si", 0.5, 0.5, 0.3793], ["Si", 0.6667, 0.8333, 0.3793], ["Si", 0.5, 1.0, 0.3793], ["Si", 0.6667, 0.3333, 0.3793], ["Si", 0.8333, 0.6667, 0.3793], ["Si", 0.8333, 0.1667, 0.3793], ["C", 0.1667, 0.6667, 0.3655], ["C", 0.3333, 0.0, 0.3655], ["C", 0.1667, 0.1667, 0.3655], ["C", 0.3333, 0.5, 0.3655], ["C", 0.5, 0.8333, 0.3655], ["C", 0.5, 0.3333, 0.3655], ["C", 0.6667, 0.6667, 0.3655], ["C", 0.8333, 0.0, 0.3655], ["C", 0.6667, 0.1667, 0.3655], ["C", 0.8333, 0.5, 0.3655], ["C", 0.0, 0.8333, 0.3655], ["C", 0.0, 0.3333, 0.3655], ["H", 0.1667, 0.6667, 0.3421], ["H", 0.3333, 0.0, 0.3421], ["H", 0.1667, 0.1667, 0.3421], ["H", 0.3333, 0.5, 0.3421], ["H", 0.5, 0.8333, 0.3421], ["H", 0.5, 0.3333, 0.3421], ["H", 0.6667, 0.6667, 0.3421], ["H", 0.8333, 0.0, 0.3421], ["H", 0.6667, 0.1667, 0.3421], ["H", 0.8333, 0.5, 0.3421], ["H", 0.0, 0.8333, 0.3421], ["H", 0.0, 0.3333, 0.3421], ["Si", 0.9966, 0.4987, 0.9985], ["Si", 0.1682, 0.8352, 0.9983], ["Si", 0.9999, 0.0007, 0.0021], ["Si", 0.1656, 0.3318, 0.0026], ["Si", 0.3325, 0.6637, 0.0], ["Si", 0.3341, 0.1663, 0.0012], ["Si", 0.5027, 0.4997, 0.9987], ["Si", 0.6689, 0.8324, 0.9959], ["Si", 0.5061, 0.0013, 0.9996], ["Si", 0.6694, 0.3325, 0.0002], ["Si", 0.8384, 0.6722, 0.0027], ["Si", 0.8379, 0.1691, 0.0009], ["C", 0.1655, 0.6659, 0.0119], ["C", 0.3367, 0.0003, 0.0128], ["C", 0.1683, 0.1667, 0.0153], ["C", 0.3353, 0.4996, 0.0144], ["C", 0.5007, 0.8316, 0.0122], ["C", 0.5021, 0.3326, 0.0128], ["C", 0.6678, 0.6666, 0.0131], ["C", 0.8324, 0.9991, 0.0137], ["C", 0.6692, 0.1675, 0.0141], ["C", 0.834, 0.5009, 0.0137], ["C", 0.0046, 0.8362, 0.0153], ["C", 0.002, 0.3374, 0.0143], ["Si", 0.166, 0.6663, 0.0543], ["Si", 0.3338, 0.9997, 0.0547], ["Si", 0.1668, 0.1664, 0.056], ["Si", 0.3341, 0.5002, 0.0553], ["Si", 0.5006, 0.8329, 0.0542], ["Si", 0.5005, 0.3333, 0.0548], ["Si", 0.6663, 0.667, 0.0546], ["Si", 0.8322, 0.9989, 0.0548], ["Si", 0.6668, 0.1665, 0.0551], ["Si", 0.8335, 0.4998, 0.0552], ["Si", 0.0012, 0.8341, 0.0557], ["Si", 0.0004, 0.3347, 0.0553], ["C", 0.1667, 0.5, 0.0688], ["C", 0.3333, 0.8333, 0.0688], ["C", 0.1667, 1.0, 0.0688], ["C", 0.3333, 0.3333, 0.0688], ["C", 0.5, 0.6667, 0.0688], ["C", 0.5, 0.1667, 0.0688], ["C", 0.6667, 0.5, 0.0688], ["C", 0.8333, 0.8333, 0.0688], ["C", 0.6667, 1.0, 0.0688], ["C", 0.8333, 0.3333, 0.0688], ["C", 0.0, 0.6667, 0.0688], ["C", 0.0, 0.1667, 0.0688], ["Si", 0.1667, 0.5, 0.1102], ["Si", 0.3333, 0.8333, 0.1102], ["Si", 0.1667, 1.0, 0.1102], ["Si", 0.3333, 0.3333, 0.1102], ["Si", 0.5, 0.6667, 0.1102], ["Si", 0.5, 0.1667, 0.1102], ["Si", 0.6667, 0.5, 0.1102], ["Si", 0.8333, 0.8333, 0.1102], ["Si", 0.6667, 1.0, 0.1102], ["Si", 0.8333, 0.3333, 0.1102], ["Si", 0.0, 0.6667, 0.1102], ["Si", 0.0, 0.1667, 0.1102], ["C", 0.1667, 0.6667, 0.124], ["C", 0.3333, 0.0, 0.124], ["C", 0.1667, 0.1667, 0.124], ["C", 0.3333, 0.5, 0.124], ["C", 0.5, 0.8333, 0.124], ["C", 0.5, 0.3333, 0.124], ["C", 0.6667, 0.6667, 0.124], ["C", 0.8333, 0.0, 0.124], ["C", 0.6667, 0.1667, 0.124], ["C", 0.8333, 0.5, 0.124], ["C", 0.0, 0.8333, 0.124], ["C", 0.0, 0.3333, 0.124], ["Si", 0.1667, 0.6667, 0.1653], ["Si", 0.3333, 0.0, 0.1653], ["Si", 0.1667, 0.1667, 0.1653], ["Si", 0.3333, 0.5, 0.1653], ["Si", 0.5, 0.8333, 0.1653], ["Si", 0.5, 0.3333, 0.1653], ["Si", 0.6667, 0.6667, 0.1653], ["Si", 0.8333, 0.0, 0.1653], ["Si", 0.6667, 0.1667, 0.1653], ["Si", 0.8333, 0.5, 0.1653], ["Si", 0.0, 0.8333, 0.1653], ["Si", 0.0, 0.3333, 0.1653], ["C", 1.0, 0.5, 0.179], ["C", 0.1667, 0.8333, 0.179], ["C", 0.0, 0.0, 0.179], ["C", 0.1667, 0.3333, 0.179], ["C", 0.3333, 0.6667, 0.179], ["C", 0.3333, 0.1667, 0.179], ["C", 0.5, 0.5, 0.179], ["C", 0.6667, 0.8333, 0.179], ["C", 0.5, 1.0, 0.179], ["C", 0.6667, 0.3333, 0.179], ["C", 0.8333, 0.6667, 0.179], ["C", 0.8333, 0.1667, 0.179], ["Si", 1.0, 0.5, 0.2204], ["Si", 0.1667, 0.8333, 0.2204], ["Si", 0.0, 0.0, 0.2204], ["Si", 0.1667, 0.3333, 0.2204], ["Si", 0.3333, 0.6667, 0.2204], ["Si", 0.3333, 0.1667, 0.2204], ["Si", 0.5, 0.5, 0.2204], ["Si", 0.6667, 0.8333, 0.2204], ["Si", 0.5, 1.0, 0.2204], ["Si", 0.6667, 0.3333, 0.2204], ["Si", 0.8333, 0.6667, 0.2204], ["Si", 0.8333, 0.1667, 0.2204], ["C", 0.1667, 0.6667, 0.2342], ["C", 0.3333, 0.0, 0.2342], ["C", 0.1667, 0.1667, 0.2342], ["C", 0.3333, 0.5, 0.2342], ["C", 0.5, 0.8333, 0.2342], ["C", 0.5, 0.3333, 0.2342], ["C", 0.6667, 0.6667, 0.2342], ["C", 0.8333, 0.0, 0.2342], ["C", 0.6667, 0.1667, 0.2342], ["C", 0.8333, 0.5, 0.2342], ["C", 0.0, 0.8333, 0.2342], ["C", 0.0, 0.3333, 0.2342], ["H", 0.1667, 0.6667, 0.2576], ["H", 0.3333, 0.0, 0.2576], ["H", 0.1667, 0.1667, 0.2576], ["H", 0.3333, 0.5, 0.2576], ["H", 0.5, 0.8333, 0.2576], ["H", 0.5, 0.3333, 0.2576], ["H", 0.6667, 0.6667, 0.2576], ["H", 0.8333, 0.0, 0.2576], ["H", 0.6667, 0.1667, 0.2576], ["H", 0.8333, 0.5, 0.2576], ["H", 0.0, 0.8333, 0.2576], ["H", 0.0, 0.3333, 0.2576], ["Y", 0.2203, 0.057, 0.779], ["Y", 0.0658, 0.3955, 0.6586], ["O", 0.3492, 0.2944, 0.7728], ["Y", 0.3862, 0.7115, 0.8991], ["O", 0.1392, 0.546, 0.883], ["Y", 0.5575, 0.143, 0.6623], ["O", 0.8147, 0.8412, 0.8539], ["O", 0.9696, 0.4878, 0.9616], ["N", 0.9528, 0.8202, 0.9154], ["Y", 0.8139, 0.0665, 0.6813], ["O", 0.2943, 0.4787, 0.9185], ["O", 0.0362, 0.3739, 0.8128], ["Y", 0.0329, 0.6828, 0.8907], ["O", 0.5474, 0.6059, 0.894], ["O", 0.8445, 0.4947, 0.7219], ["N", 0.8284, 0.6774, 0.637], ["O", 0.1801, 0.1712, 0.7018], ["O", 0.7342, 0.8007, 0.7475], ["O", 0.3397, 0.9844, 0.6878], ["O", 0.3771, 0.1145, 0.8169], ["O", 0.5476, 0.4063, 0.8557], ["Y", 0.4115, 0.308, 0.7213], ["O", 0.6574, 0.3595, 0.6343], ["O", 0.3174, 0.6289, 0.9639], ["Y", 0.9462, 0.7745, 0.8266], ["O", 0.8501, 0.1858, 0.9661], ["Y", 0.6879, 0.9795, 0.8603], ["O", 0.7365, 0.6022, 0.8055], ["O", 0.1709, 0.1711, 0.917], ["O", 0.6528, 0.0428, 0.7569], ["Y", 0.373, 0.5113, 0.7686], ["Y", 0.3806, 0.3546, 0.8915], ["Y", 0.569, 0.0745, 0.799], ["N", 0.9775, 0.2777, 0.7056], ["Y", 0.3632, 0.0063, 0.8613], ["O", 0.3154, 0.1626, 0.9638], ["Y", 0.5983, 0.6404, 0.8466], ["O", 0.1738, 0.3116, 0.6351], ["O", 0.2678, 0.8401, 0.8983], ["Si", 0.1848, 0.7231, 0.7826], ["N", 0.2914, 0.893, 0.7707], ["Si", 0.0982, 0.2396, 0.7224], ["N", 0.8207, 0.8432, 0.6856], ["Si", 0.1651, 0.1642, 0.9525], ["O", 0.2946, 0.6241, 0.6346], ["O", 0.1942, 0.3229, 0.8673], ["Si", 0.8204, 0.4072, 0.9416], ["O", 0.4519, 0.7726, 0.7027], ["Si", 0.5073, 0.368, 0.649], ["N", 0.6929, 0.3104, 0.7869], ["Y", 0.0054, 0.9937, 0.8845], ["O", 0.4766, 0.1656, 0.7386], ["Y", 0.7083, 0.2622, 0.7382], ["O", 0.1147, 0.8988, 0.8591], ["N", 0.8293, 0.1871, 0.6422], ["O", 0.6123, 0.1378, 0.8506], ["O", 0.8635, 0.7, 0.9669], ["Si", 0.8236, 0.8219, 0.6497], ["Y", 0.8303, 0.9917, 0.7739], ["Y", 0.6895, 0.6611, 0.9328], ["Y", 0.7975, 0.6417, 0.7585], ["O", 0.0074, 0.633, 0.7712], ["O", 0.1073, 0.5988, 0.6873], ["Si", 0.0066, 0.845, 0.9504], ["Y", 0.6096, 0.7006, 0.7076], ["O", 0.4985, 0.4986, 0.6333], ["Y", 0.3057, 0.7774, 0.6658], ["O", 0.1512, 0.6897, 0.818], ["O", 0.873, 0.0943, 0.8927], ["O", 0.465, 0.7509, 0.8545], ["Y", 0.9016, 0.4611, 0.8098], ["O", 0.2404, 0.6185, 0.7667], ["N", 0.5685, 0.3958, 0.6834], ["O", 0.7933, 0.5101, 0.9184], ["O", 0.8744, 0.5371, 0.855], ["N", 0.1594, 0.8442, 0.9607], ["O", 0.5179, 0.0101, 0.9636], ["O", 0.1709, 0.8487, 0.6366], ["Y", 0.6896, 0.3387, 0.8778], ["O", 0.6879, 0.8371, 0.6352], ["Y", 0.8375, 0.533, 0.67], ["O", 0.5586, 0.5263, 0.7416], ["Y", 0.0666, 0.512, 0.7291], ["O", 0.6811, 0.3372, 0.9638], ["N", 0.0201, 0.0069, 0.9641], ["Y", 0.5181, 0.3543, 0.8074], ["O", 0.2385, 0.404, 0.7296], ["O", 0.4354, 0.1721, 0.8958], ["N", 0.1777, 0.3233, 0.9645], ["O", 0.9867, 0.9066, 0.7894], ["Si", 0.3288, 0.4856, 0.9533], ["Y", 0.2171, 0.5076, 0.838], ["O", 0.977, 0.9758, 0.6361], ["Y", 0.1821, 0.0301, 0.665], ["N", 0.6751, 0.8318, 0.9588], ["Y", 0.7188, 0.0291, 0.9353], ["O", 0.0381, 0.1392, 0.7514], ["O", 0.6481, 0.1013, 0.6996], ["N", 0.4886, 0.4981, 0.961], ["O", 0.5496, 0.9458, 0.9016], ["N", 0.3736, 0.1945, 0.6386], ["O", 0.9733, 0.5058, 0.635], ["Y", 0.0588, 0.3312, 0.9043], ["O", 0.7092, 0.9884, 0.813], ["Y", 0.3618, 0.0031, 0.9337], ["Y", 0.4428, 0.9436, 0.7298], ["O", 0.4801, 0.9598, 0.635], ["O", 0.8264, 0.3001, 0.9163], ["O", 0.4139, 0.5155, 0.8152]]}, "definitions": "The barrier for holes is the channel's valence edge less the insulator's, and that for electrons is the insulator's conduction edge less the channel's. By our own rule, the glass's valence edge passes over one filled level for every 20 anions, which in oxides usually puts it 0.2 to 0.7 eV under the highest, and with nitrogen can put it further. Its conduction edge passes over up to as many empty levels that are spread over fewer than ten atoms.", "run_times": ["r²SCAN and HSE06 on the channel's crystal (8 atoms): 8 s on 16 vCPUs (Intel Xeon).", "melt, quench and vibrations of the glass with PET-MAD, 6 runs (103 atoms): 1,807 to 1,967 s each on 4 vCPUs (AMD EPYC).", "r²SCAN relaxation of the glass in the DFT code, 6 runs (103 atoms): 127 to 944 s each on 16 vCPUs (AMD EPYC).", "levels of the glass in the DFT code, once with HSE06 and twice with dielectric-dependent PBE0, 6 runs (103 atoms): 191 to 535 s each on 16 vCPUs (AMD EPYC, Intel Xeon).", "melt and quench of the insulator on the channel with PET-MAD, 10 runs (277 atoms): 583 to 3,719 s each on 16 vCPUs (AMD EPYC, Intel Xeon).", "r²SCAN relaxation of the stack in the DFT code, 10 runs (373 atoms): 190 to 739 s each on 16 vCPUs (AMD EPYC, Intel Xeon)."]}